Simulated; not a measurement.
{"material": "amorphous La₂Hf₂O₇", "defect": "Ru in place of Hf", "method": "These results are calculated by density functional theory, in the hybrid HSE06 unless a key names another functional. The film is modelled by 6 periodic cells, with no surface, which were chosen from 8 for a low energy and a wide gap. First the learned potential PET-MAD-S 1.6 quenched them from the melt at about 80 K/ps, with springs to keep hot anions from pairing. r²SCAN then aged each by keeping whichever of over 100 local disturbances lowered it, and r²SCAN+rVV10 relaxed it to zero stress. Plain r²SCAN then relaxed its atoms once more. Each site is a random Hf atom of a cell. The film only relaxes about the defect, and isn't melted or annealed with it, so an impurity that was there during growth may be bonded otherwise. Our plane-wave PAW DFT code relaxed each charge at fixed volume and spin, first in r²SCAN (500 eV) from distorted starts and from the neighbouring charges' structures, and then in HSE06 (450 eV) from the best of those, at Γ. Spin–orbit coupling and zero-point motion are left out. Charged cells have Kumagai and Oba's correction, and vertical levels that of Gake et al., both in our own code, with the film's dielectric constants from perturbation theory in r²SCAN, at Γ in one to three of its cells.", "known_error": "In our tests, mostly on vacancies, H and main-group guests in oxides and nitrides, a site's thermodynamic level in HSE06 moved by 0.05 eV in VASP at the same structures (root mean square), by 0.2 in a cell four times as large, and by 0.2 with 60% more starts, which moved a mean of six sites by 0.1. Most hardly moved, and a few by 1 eV or more. Those starts moved HSE06's vertical levels by 0.4 eV, and formation energies in both HSE06 and r²SCAN by 0.2, apart from two sites in Si₃N₄. Where we compared them, HSE06's gaps of such cells lay from about 1.5 eV under measured ones (SiO₂ and AlN) to about 1 over (Nb₂O₅), so whether a level near an edge is in a real film's gap isn't settled.", "check_against_measurements": "In HSE06, eleven vertical levels in amorphous oxides were 0.9 eV from measured absorption, photoemission and detrapping energies (root mean square), which misses our bar of 0.6, though an absorption also has the attraction that these leave out. The error in a change was 1.2 eV, against 2.1 for predicting none. HSE06's thermodynamic levels in two silicate glasses failed against redox potentials in melts: under 80% of pairs were in order, and changes were worse than predicting none. A melt compensates each charge and these cells don't, and the errors follow the defect's charge, by about 1 eV for each unit.", "definitions": "A level is the Fermi level at which two relaxed charges are equal in energy, whatever barrier lies between them. A vertical level keeps the atoms of its first charge, and has no attraction between electron and hole. Each method's edges are its own highest filled and lowest empty levels of the same cell with nothing added. They can be tail states, and they and the film's own traps can lie on the miscoordinated atoms that a fast quench leaves. U is the level at which a charge gains an electron less that at which it loses one. It is given only at sites where every carrier is on or beside the defect, and the spin on the Ru changes in both steps with no bond between anions made or broken, so its mean needn't be the difference of the mean levels. A carrier counts as spread if under about half of it lies in a sphere of 15 atoms' volume. So small a cell can't hold a shallow, hydrogen-like state. A state with no unpaired electron is spin-restricted. Each method has its own state of each charge, which is the lowest that it found, except that one with a spread carrier has to be 0.7 eV lower to count, and one with a carrier trapped elsewhere 0.5 eV. Charges that weren't tried can be lower, as the film itself can trap further carriers. A bond is any contact within 0.45 Å of the covalent radii's sum that no third atom bridges at over 80°. Formation energies have the Fermi level at the method's own valence edge, and exchange atoms with hcp Ru and hcp Hf. They leave out what the glass itself gained, where undoing the defect shows a gain. If the Ru held all the change, its formal valence would be the charge plus 4. An atom's spin or share is that in its Voronoi cell.", "charges_tried": ["+2", "+1", "0", "−1", "−2"], "site": "4 of 6", "place_angstrom": [0.79, 9.04, 11.22], "bonds_of_the_Hf_that_was_there_in_r2scan": "O at 1.99, O at 2.03, O at 2.04, O at 2.08, O at 2.11, O at 2.33 Å", "the_host_cells_atoms_by_number_of_bonds_in_r2scan": {"Hf": {"5": 1, "6": 17, "7": 2}, "La": {"6": 4, "7": 8, "8": 8}, "O": {"3": 20, "4": 45, "5": 5}}, "structure_before_relaxing_made_from_the_r2scan_host": {"lattice_angstrom": [[12.115, -0.033, -0.214], [-0.045, 11.335, 0.431], [-0.214, 0.438, 11.78]], "positions_angstrom": {"Hf1": [11.78, 10.47, 8.44], "Hf2": [11.48, 3.93, 7.73], "Hf3": [9.58, 3.86, 5.01], "Hf4": [2.85, 4.09, 6.02], "Hf5": [7.45, 6.61, 6.14], "Hf6": [3.9, 0.92, 6.34], "Hf7": [0.33, 4.53, 2.94], "Hf8": [9.49, 1.21, 7.01], "Hf9": [3.72, 2.42, 3.08], "Hf10": [0.78, 6.91, 5.06], "Hf11": [2.95, 10.09, 8.84], "Hf12": [5.0, 4.72, 8.55], "Hf13": [10.8, 7.06, 7.2], "Hf14": [3.25, 10.85, 0.73], "Hf15": [1.59, 2.28, 0.96], "Hf16": [5.7, 8.06, 9.37], "Hf17": [6.61, 2.56, 7.28], "Hf18": [8.45, 10.87, 1.61], "Hf19": [7.06, 6.31, 0.39], "La20": [6.86, 10.0, 6.96], "La21": [9.32, 9.34, 10.6], "La22": [10.02, 10.01, 4.84], "La23": [6.19, 8.54, 3.3], "La24": [4.07, 7.78, 6.28], "La25": [6.25, 0.02, 9.93], "La26": [6.33, 4.81, 3.33], "La27": [10.46, 1.84, 10.33], "La28": [0.29, 1.5, 4.88], "La29": [9.88, 6.97, 2.95], "La30": [3.67, 7.39, 0.85], "La31": [7.24, 1.2, 3.9], "La32": [8.31, 4.99, 9.38], "La33": [9.49, 2.85, 1.51], "La34": [5.47, 3.1, 11.91], "La35": [1.91, 6.31, 9.0], "La36": [11.8, 10.57, 1.74], "La37": [2.81, 10.19, 4.06], "La38": [11.21, 5.88, 11.34], "La39": [2.29, 2.3, 9.07], "O40": [7.58, 1.0, 8.11], "O41": [5.24, 6.16, 1.79], "O42": [2.29, 2.12, 6.02], "O43": [8.21, 2.67, 5.99], "O44": [6.75, 4.71, 7.19], "O45": [4.05, 3.92, 4.35], "O46": [6.97, 4.8, 12.55], "O47": [9.63, 3.07, 8.34], "O48": [9.87, 9.27, 2.55], "O49": [8.52, 11.35, 6.06], "O50": [7.59, 1.73, 12.24], "O51": [6.16, 7.61, 7.41], "O52": [1.59, 9.38, 1.24], "O53": [10.88, 2.55, 6.19], "O54": [3.54, 2.99, 1.12], "O55": [4.48, 3.05, 7.15], "O56": [9.78, 11.3, 12.07], "O57": [3.11, 10.34, 6.75], "O58": [7.2, 10.55, 3.19], "O59": [10.81, 5.15, 6.13], "O60": [11.02, 7.76, 5.17], "O61": [11.36, 5.74, 8.77], "O62": [7.73, 6.93, 2.14], "O63": [3.67, 7.91, 8.76], "O64": [8.89, 6.51, 7.61], "O65": [11.16, 8.19, 11.64], "O66": [5.08, 9.94, 8.79], "O67": [8.05, 8.41, 5.41], "O68": [10.08, 0.16, 8.59], "O69": [0.92, 4.24, 1.02], "O70": [11.79, 10.57, 10.49], "O71": [5.17, 9.45, 5.15], "O72": [1.14, 8.99, 9.14], "O73": [6.03, 5.98, 9.76], "O74": [3.68, 5.57, 7.15], "O75": [4.15, 9.44, 2.09], "O76": [1.37, 4.11, 7.54], "O77": [9.55, 0.65, 2.72], "O78": [3.93, 0.82, 4.26], "O79": [6.22, 3.16, 9.29], "O80": [11.11, 11.31, 6.64], "O81": [1.38, 11.53, 8.6], "O82": [5.44, 8.06, 11.37], "O83": [8.5, 6.93, 11.04], "O84": [0.31, 10.76, 4.24], "O85": [9.7, 4.05, 11.02], "O86": [10.61, 5.0, 1.75], "O87": [2.54, 0.59, 1.94], "O88": [2.93, 9.93, 10.95], "O89": [0.16, 6.55, 3.17], "O90": [1.44, 4.99, 4.81], "O91": [0.82, 7.02, 7.06], "O92": [1.57, 7.12, 11.24], "O93": [8.52, 5.58, 4.7], "O94": [7.6, 9.7, 0.21], "O95": [7.38, 9.25, 9.27], "O96": [3.92, 0.7, 8.39], "O97": [11.09, 3.34, 3.69], "O98": [11.78, 1.6, 0.8], "O99": [5.69, 2.5, 2.6], "O100": [1.88, 1.43, 11.23], "O101": [4.89, 11.77, 0.14], "O102": [10.6, 8.78, 8.16], "O103": [5.83, 6.6, 4.84], "O104": [2.37, 7.94, 4.63], "O105": [1.59, 2.78, 3.08], "O106": [3.48, 4.38, 9.75], "O107": [12.21, 2.99, 9.39], "O108": [5.9, 1.05, 6.05], "O109": [8.31, 3.3, 3.45], "Ru110": [0.79, 9.04, 11.22]}}, "gap_in_hse06_ev": 5.4, "gap_in_r2scan_ev": 4.3, "levels": [{"charges": "+2/+1", "above_valence_edge_in_hse06_ev": 0.94, "below_conduction_edge_in_hse06_ev": 4.46, "above_valence_edge_in_r2scan_ev": 0.46}, {"charges": "+1/0", "above_valence_edge_in_hse06_ev": 2.37, "below_conduction_edge_in_hse06_ev": 3.04, "above_valence_edge_in_r2scan_ev": 1.82}, {"charges": "0/−1", "above_valence_edge_in_hse06_ev": 2.84, "below_conduction_edge_in_hse06_ev": 2.56, "above_valence_edge_in_r2scan_ev": 2.11}, {"charges": "−1/−2", "above_valence_edge_in_hse06_ev": 3.12, "below_conduction_edge_in_hse06_ev": 2.28, "above_valence_edge_in_r2scan_ev": 2.44}], "vertical_levels": [{"from_charge": "+2", "to_charge": "+1", "above_valence_edge_in_hse06_ev": 2.14, "below_conduction_edge_in_hse06_ev": 3.27}, {"from_charge": "+1", "to_charge": "+2", "above_valence_edge_in_hse06_ev": -0.06, "below_conduction_edge_in_hse06_ev": 5.47, "notes_on_hse06": ["Here it lies within the valence band."]}, {"from_charge": "+1", "to_charge": "0", "above_valence_edge_in_hse06_ev": 3.37, "below_conduction_edge_in_hse06_ev": 2.03}, {"from_charge": "0", "to_charge": "+1", "above_valence_edge_in_hse06_ev": 1.36, "below_conduction_edge_in_hse06_ev": 4.04}, {"from_charge": "0", "to_charge": "−1", "above_valence_edge_in_hse06_ev": 4.02, "below_conduction_edge_in_hse06_ev": 1.39}, {"from_charge": "−1", "to_charge": "0", "above_valence_edge_in_hse06_ev": 1.06, "below_conduction_edge_in_hse06_ev": 4.34}, {"from_charge": "−1", "to_charge": "−2", "above_valence_edge_in_hse06_ev": 4.3, "below_conduction_edge_in_hse06_ev": 1.1}, {"from_charge": "−2", "to_charge": "−1", "above_valence_edge_in_hse06_ev": 2.06, "below_conduction_edge_in_hse06_ev": 3.34}], "u_by_charge_in_hse06_ev": {"+1": 1.42, "0": 0.48, "−1": 0.28}, "states_in_hse06": [{"charge": "+2", "unpaired_electrons": 2, "carriers": "on or beside the defect", "lowest_of_the_charges_tried_at_fermi_levels": "below 0.94 eV", "formation_energy_in_r2scan_ev": 5.76, "correction_included_in_hse06_ev": 0.13, "bonds_of_the_added_Ru": "O at 1.79, O at 1.82, O at 1.86, O at 1.86, O at 1.96, O at 2.27 Å", "atoms_with_most_spin": [{"atom": "Ru110", "spin": 1.26}, {"atom": "O70", "spin": 0.33, "from_the_added_atom_angstrom": 1.9, "bonds": "Ru at 1.86, Hf at 2.17, La at 2.99, La at 3.00 Å"}, {"atom": "O92", "spin": 0.18, "from_the_added_atom_angstrom": 2.0, "bonds": "Ru at 1.96, La at 2.40, La at 2.46, La at 2.81 Å"}, {"atom": "O52", "spin": 0.1, "from_the_added_atom_angstrom": 1.8, "bonds": "Ru at 1.82, La at 2.52, Hf at 2.55, La at 2.73 Å"}], "other_minima": [{"uncorrected_energy_over_this_in_hse06_ev": 0.16, "unpaired_electrons": 4, "carriers": "some trapped elsewhere in the film"}], "unpaired_electrons_tried_in_either_method": [0, 2, 4], "starts": {"HSE06": 2, "r²SCAN": 16}, "largest_force_ev_per_angstrom": 0.043, "relaxed_positions_of_atoms_that_moved_over_0.15_angstrom": {"La38": [11.28, 5.69, 11.31], "O52": [1.47, 9.05, 1.01], "O54": [3.57, 2.81, 1.17], "O65": [11.3, 8.11, 11.28], "O70": [11.96, 10.49, 10.58], "O72": [1.09, 8.89, 9.31], "O87": [2.23, 0.31, 1.81]}}, {"charge": "+1", "unpaired_electrons": 3, "carriers": "on or beside the defect", "lowest_of_the_charges_tried_at_fermi_levels": "above 0.94 eV and below 2.37 eV", "formation_energy_in_r2scan_ev": 6.22, "correction_included_in_hse06_ev": -0.02, "bonds_of_the_added_Ru": "O at 1.86, O at 1.89, O at 1.92, O at 1.98, O at 1.98, O at 2.13 Å", "atoms_with_most_spin": [{"atom": "Ru110", "spin": 1.99}, {"atom": "O70", "spin": 0.27, "from_the_added_atom_angstrom": 1.9, "bonds": "Ru at 1.86, Hf at 2.14, La at 2.98, La at 3.07, La at 3.13 Å"}, {"atom": "O52", "spin": 0.19, "from_the_added_atom_angstrom": 1.9, "bonds": "Ru at 1.92, La at 2.40, Hf at 2.47, La at 2.72 Å"}, {"atom": "O65", "spin": 0.17, "from_the_added_atom_angstrom": 1.9, "bonds": "Ru at 1.89, La at 2.35, La at 2.43 Å"}], "unpaired_electrons_tried_in_either_method": [1, 3], "starts": {"HSE06": 2, "r²SCAN": 10}, "largest_force_ev_per_angstrom": 0.007, "relaxed_positions_of_atoms_that_moved_over_0.15_angstrom": {"O52": [1.5, 9.12, 1.13], "O65": [11.31, 8.21, 11.31], "O70": [12.04, 10.59, 10.55], "O87": [2.28, 0.38, 1.84], "O107": [12.16, 2.86, 9.32]}}, {"charge": "0", "unpaired_electrons": 2, "carriers": "on or beside the defect", "lowest_of_the_charges_tried_at_fermi_levels": "above 2.37 eV and below 2.84 eV", "formation_energy_in_r2scan_ev": 8.04, "bonds_of_the_added_Ru": "O at 1.91, O at 1.96, O at 1.99, O at 2.02, O at 2.06, O at 2.16 Å", "atoms_with_most_spin": [{"atom": "Ru110", "spin": 1.48}, {"atom": "O65", "spin": 0.16, "from_the_added_atom_angstrom": 1.9, "bonds": "Ru at 1.91, La at 2.33, La at 2.43 Å"}, {"atom": "O72", "spin": 0.11, "from_the_added_atom_angstrom": 2.0, "bonds": "Ru at 1.99, Hf at 2.16, Hf at 2.21, La at 2.73 Å"}], "other_minima": [{"uncorrected_energy_over_this_in_hse06_ev": 0.28, "unpaired_electrons": 4}], "unpaired_electrons_tried_in_either_method": [0, 2, 4], "starts": {"HSE06": 2, "r²SCAN": 14}, "largest_force_ev_per_angstrom": 0.033, "relaxed_positions_of_atoms_that_moved_over_0.15_angstrom": {"La30": [3.53, 7.46, 0.83], "La36": [11.87, 10.48, 1.64], "O41": [5.22, 6.33, 1.85], "O46": [6.82, 4.86, 12.54], "O52": [1.58, 9.21, 1.19], "O65": [11.31, 8.23, 11.39], "O70": [12.03, 10.66, 10.58], "O87": [2.32, 0.44, 1.87], "O107": [12.16, 2.85, 9.3]}}, {"charge": "−1", "unpaired_electrons": 3, "carriers": "on or beside the defect", "lowest_of_the_charges_tried_at_fermi_levels": "above 2.84 eV and below 3.12 eV", "formation_energy_in_r2scan_ev": 10.15, "correction_included_in_hse06_ev": 0.14, "bonds_of_the_added_Ru": "O at 1.89, O at 1.93, O at 1.97, O at 1.98 Å", "atoms_with_most_spin": [{"atom": "Ru110", "spin": 2.25}, {"atom": "O92", "spin": 0.21, "from_the_added_atom_angstrom": 1.9, "bonds": "Ru at 1.93, La at 2.42, La at 2.57, La at 2.69 Å"}, {"atom": "O70", "spin": 0.19, "from_the_added_atom_angstrom": 1.9, "bonds": "Ru at 1.89, Hf at 2.09, La at 2.62, La at 2.85 Å"}, {"atom": "O65", "spin": 0.17, "from_the_added_atom_angstrom": 2.0, "bonds": "Ru at 1.97, La at 2.41, La at 2.58, La at 2.93, La at 3.06 Å"}], "other_minima": [{"uncorrected_energy_over_this_in_hse06_ev": 0.07, "unpaired_electrons": 3}, {"uncorrected_energy_over_this_in_hse06_ev": 0.12, "unpaired_electrons": 1}], "unpaired_electrons_tried_in_either_method": [1, 3, 5], "starts": {"HSE06": 3, "r²SCAN": 16}, "largest_force_ev_per_angstrom": 0.021, "relaxed_positions_of_atoms_that_moved_over_0.15_angstrom": {"La25": [6.12, -0.08, 9.93], "La30": [3.58, 7.67, 0.74], "La36": [11.88, 10.35, 1.54], "O41": [5.21, 6.46, 1.83], "O46": [6.81, 4.93, 12.63], "O50": [7.73, 1.81, 12.24], "O52": [1.89, 9.56, 1.47], "O65": [11.11, 8.2, 12.07], "O66": [5.09, 9.9, 8.62], "O70": [11.69, 10.26, 10.53], "O75": [4.34, 9.54, 2.1], "O81": [1.39, 11.46, 8.76], "O87": [2.7, 0.75, 1.95], "O88": [3.41, 10.1, 10.95], "O92": [1.43, 7.0, 11.23], "O101": [5.03, 11.89, 0.21], "Ru110": [0.41, 8.62, 10.98]}}, {"charge": "−2", "unpaired_electrons": 2, "carriers": "on or beside the defect", "lowest_of_the_charges_tried_at_fermi_levels": "above 3.12 eV", "formation_energy_in_r2scan_ev": 12.59, "correction_included_in_hse06_ev": 0.4, "bonds_of_the_added_Ru": "O at 1.90, O at 1.97, O at 2.06, O at 2.11 Å", "atoms_with_most_spin": [{"atom": "Ru110", "spin": 1.59}, {"atom": "O92", "spin": 0.17, "from_the_added_atom_angstrom": 2.0, "bonds": "Ru at 1.97, La at 2.38, La at 2.51, La at 2.66 Å"}, {"atom": "O70", "spin": 0.12, "from_the_added_atom_angstrom": 1.9, "bonds": "Ru at 1.90, Hf at 2.04, La at 2.44, La at 2.97 Å"}], "unpaired_electrons_tried_in_either_method": [0, 2, 4], "starts": {"HSE06": 1, "r²SCAN": 13}, "largest_force_ev_per_angstrom": 0.046, "relaxed_positions_of_atoms_that_moved_over_0.15_angstrom": {"Hf13": [10.84, 6.95, 7.1], "Hf14": [3.42, 10.93, 0.75], "La21": [9.2, 9.24, 10.78], "La22": [10.2, 9.86, 5.07], "La26": [6.17, 4.88, 3.33], "La27": [10.24, 1.84, 10.43], "La29": [10.01, 7.09, 2.71], "La30": [3.51, 7.66, 0.74], "La33": [9.16, 3.04, 1.46], "La34": [5.17, 3.32, 11.73], "La36": [11.88, 10.21, 1.55], "O41": [5.17, 6.36, 1.79], "O46": [6.8, 4.83, 12.56], "O48": [9.84, 9.44, 2.71], "O50": [7.94, 1.75, 11.86], "O52": [1.96, 9.57, 1.53], "O54": [3.44, 3.18, 1.15], "O56": [9.83, 11.16, 12.06], "O58": [7.09, 10.69, 3.05], "O60": [11.08, 7.61, 5.0], "O65": [11.0, 8.17, 12.28], "O69": [0.72, 4.08, 0.99], "O70": [11.49, 10.02, 10.44], "O75": [4.39, 9.54, 2.1], "O77": [9.25, 0.97, 2.63], "O81": [1.36, 11.42, 8.82], "O87": [2.77, 0.74, 1.95], "O88": [3.41, 10.08, 10.98], "O89": [0.28, 6.45, 3.09], "O92": [1.51, 6.89, 11.22], "O98": [11.9, 1.28, 0.66], "O100": [2.09, 1.5, 11.22], "O101": [5.08, 11.95, 0.23], "O102": [10.68, 8.89, 7.52], "O107": [12.11, 2.82, 9.35], "O109": [8.13, 3.42, 3.5], "Ru110": [0.34, 8.46, 10.99]}}]}